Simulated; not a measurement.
{"formula": "Sr2Rh3Sb", "space_group": "P6_3/mmc", "property": "optical response and colour of a metal", "method": {"name": "r²SCAN", "program": "dft", "known_error": "In our tests on 21 metals, its reflectance near 633 nm missed the measured one by 4 percentage points in the median, but by 19 to 28 in copper, TiN and AuAl₂, and in an earlier test by 38 in VN."}, "notes": ["The spectrum is that of independent particles, without local fields or spin–orbit coupling. The free electrons' damping isn't calculated, but taken as 0.1 eV. The transitions between bands are smeared by 0.1 eV, and their lifetimes, which would smooth peaks and dips, are left out.", "A reflectance is a flat surface's at normal incidence, and the colour is that of its mirror reflection in daylight. They and ε are means over polarisations. The film is free-standing and has that mean ε, and the sunlight is AM1.5G. The sphere is far smaller than the wavelength, and a value for a range is a mean over photon energy. The dip is the lowest clear local minimum from 390 to 750 nm, and its place is only rough.", "The lowest plasmon is taken as the first energy at which ε₁ rises through zero with an ε₂ under 2, or under 5 if that zero is sharp. The strongest peak of energy loss can lie far higher. Over 8 eV ε₁ often grazes zero, so the plasmon can be many eV wide, and another zero could have counted. Its energy hasn't been tested against measurement."], "values": {"unscreened_plasma_energy_of_free_electrons_eV": 2.86, "least_unscreened_plasma_energy_over_polarisations_eV": 2.54, "polarisation_of_plasmon_and_onset": "along c", "lowest_plasmon_eV": 11.46, "interband_onset_eV": null, "reflectance_percent": {"450 nm": 47, "550 nm": 56, "633 nm": 51, "650 nm": 52}, "permittivity_at_633_nm": {"ε1": -2.4, "ε2": 16}, "dip_in_reflectance": {"wavelength_nm": 410, "reflectance_percent": 44}, "interband_ε2": {"0.5 eV": 58, "0.75 eV": 45, "1 eV": 44, "1.25 eV": 28, "1.5 eV": 20, "2 eV": 16, "3 eV": 9.8, "5 eV": 6.0}, "plasmonic_quality_−ε1/ε2_at_633_nm": 0.15, "colour_CIELAB": {"L*": 79, "a*": -7, "b*": 7, "C*": 9}, "sunlight_absorbed_by_an_opaque_piece_percent": 41, "daylight_through_a_10_nm_film_percent": 27, "width_of_hyperbolic_range_eV": 0.0, "absorption_of_a_small_sphere_in_water_um2_per_um3": {"400 to 700 nm": 20, "700 to 1350 nm": 6.0}, "mean_interband_ε2_from_800_to_2500_nm": 37}, "structure": {"cell": {"a": 5.752, "c": 8.562}, "sites": [["Sr", "4f", "1/3", "2/3", 0.0705], ["Rh", "6h", 0.8266, 0.6532, 0.25], ["Sb", "2a", 0, 0, 0]], "relaxed_in": "r²SCAN", "starting_structure": "a calculated one from the Alexandria database"}, "ground_state": {"method": "r²SCAN", "program": "dft", "energy_above_hull_meV_per_atom": 98, "magnetic_order": "none"}, "notes_on_the_results": {"notes": ["The free electrons' plasma energy is 2.86 eV (2.5 across c and 3.4 along c). The plasmon is given for light polarised along c, where the crystal conducts best. That polarisation's ε₁ first rises through zero at 1.33 eV, but with an ε₂ of 19 that is too damped to count as a plasmon. The lowest zero that is sharp, or has little loss, is the plasmon at 11.46 eV.", "For light polarised along c, the ε₂ of the transitions between bands is already over 1 at 0.3 eV, the lowest energy that is looked at, so no onset is given. A clear window, in which it stays under 1 just above the plasmon, is looked for only where the plasmon lies under 5 eV.", "At 633 nm, by axis, ε is 0.67 + 13i across c and −8.7 + 23i along c. Depending on the polarisation, it reflects 45% across c and 64% along c, a contrast of 19 points.", "The absorption of a small sphere of it in water has no strong, clear peak between 0.5 and 5 eV, but rises to 76 μm² per μm³ by 5 eV. The sphere's plasmon needs ε₁ near −3.5 and a small ε₂.", "From 5.36 eV to 7.10 eV, ε₁ is negative for one polarisation and positive for another, and that is the widest of several such stretches. But to count as hyperbolic it has to be larger in size than ε₂ in both, and no such range is 0.05 eV wide. Within that stretch it comes nearest at 6.64 eV, where ε is 1.1 + 3.4i across c and −2.1 + 3.3i along c."]}, "run_times": {"this_property": ["r²SCAN single point with independent-particle optics (12 atoms, 320 k-points, 208 bands, k·p interpolation between the k-points): 72 s on 4 vCPUs (AMD EPYC)."]}}